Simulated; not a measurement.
{"material": "amorphous SiO₂/largely crystalline HfO₂ with an oxide layer of 50% Ba and 50% P", "family": "dipole layers between amorphous silica and largely crystalline hafnia", "design": {"dopant": "P", "codopant": "Ba", "share": 50}, "added_cations_1e14_per_cm2": {"Ba": 3.63, "P": 3.63}, "method": "Learned potentials made this structure. NEP89 quenched the two films, and PET-MAD relaxed them, and then, with every mass set to 25 u, melted the middle of the stack at 5000 K, held it at 3200 K for 4.5 ps, cooled it to 1400 K in 9 ps and then to 100 K, and relaxed it. r²SCAN at 500 eV (PAW, Γ point, dipole correction) then relaxed it for up to 12 steps, towards 0.12 eV/Å. Atoms tagged 0 stayed where the potentials put them, and those tagged 2 moved as one body. The undoped stacks' and crystalline oxides' values were calculated beforehand in the DFT code, with the same PAW files. A threshold shift is the vacuum step of a blank, which is the same stack with a layer of HfO₂, less this stack's. In trials with P alone, no chain of bonds joined the silica to the hafnia in 3 of 16 cells. The shift of such a cell is that of two separate faces with the oxide between them, and not of a bonded gate stack.", "check_against_measurements": "This method missed its check: for six elements, differences between mean shifts were 0.32 V off, where 0.25 was allowed and predicting no change gives 0.44. That supports a large change's direction, and not its size. The other quantities are unchecked. No measured shift was compared for Ba. No measured shift was compared for P.", "limits": "There is no silicon channel, gate metal or fixed charge, and the layer was put at the interface by hand. The potentials have no explicit long-range electrostatics. PET-MAD's energies favour large dipoles more than r²SCAN's do, so it probably exaggerates differences between layers. The slab's free faces can set its gap. The melt's height is fixed by an assumed volume for each oxide, which the added thickness mostly repeats.", "note": "This is one small glass. Its step scatters from glass to glass by 0.6 to 1.2 V, depending on the layer, so only the mean of many is a prediction. A state's shares are as the DFT code divides it among the atoms, and another division would give other shares.", "zero_of_the_shifts": "The blank only adds HfO₂ to HfO₂, which should shift nothing, yet its vacuum step lies 0.26 ± 0.05 V from that of the stack with no layer, for an unknown cause. So the zero of these shifts is unsure by about that much, and those from the blank were mostly more negative than the measured ones.", "threshold_shift_of_all_cells_V": {"mean": -0.84, "standard_error": 0.082, "cells": 128, "mean_from_the_stack_with_no_layer": -0.575}, "r2SCAN": {"vacuum_step_hafnia_less_silica_eV": -0.043, "slab_gap_eV": 3.917, "highest_filled_state_shares": {"Si": 0.0, "O": 0.95, "Hf": 0.04, "Ba": 0.01, "P": 0.0}, "lowest_empty_state_shares": {"Si": 0.31, "O": 0.67, "Hf": 0.0, "Ba": 0.02, "P": 0.0}, "threshold_shift_V": -1.741, "largest_force_left_eV_per_angstrom": 0.083, "dopants": {"Ba": {"effective_coordination_number": 4.46, "oxygen_bond_angstrom": 2.702, "share_of_its_oxygens_on_Si": 0.38, "share_of_its_oxygens_on_Hf": 0.31}, "P": {"effective_coordination_number": 3.91, "oxygen_bond_angstrom": 1.539, "share_of_its_oxygens_on_Si": 0.2, "share_of_its_oxygens_on_Hf": 0.4}}, "Si_O_Si_bridges": 44, "oxygens_on_one_Si": 8, "O_O_bonds": 0}, "structure_from_the_learned_potentials": {"cell_angstrom": [10.5, 10.5, 30.0], "elements": "Si Si Si O O Si O Si O O O O O Si O Si O Si O O O Si O O Si O O O O O Si Si Si O Si Si O Si O O O O Si O Si O O O O O Si Si O O O Si Si O O O Si O O Si O O O O O O O O O O Hf O Hf Hf Hf O O Hf O O O O O O Hf Hf O Hf Hf O O Hf Hf O O Hf Hf Hf O O O Hf O Hf O Hf Hf O O O O O Hf O O Hf O O O O O O O O O O Hf O O O O O Hf O O Hf O O O Hf O O Ba O Ba O P O O O O O O Ba O O P P O O Ba P", "tags": "0111111110000101010111011111001000110011111001111100000000010000100101112111222211211221122121221212212121112212111211221111212112112221212222211111111111111111111111", "positions_angstrom": [[6.223, 4.49, 6.475], [5.657, 4.332, 9.409], [8.105, 2.751, 10.388], [3.034, 4.817, 16.944], [9.643, 10.284, 11.685], [2.576, 5.261, 10.043], [1.197, 4.679, 9.32], [10.38, 8.946, 12.258], [9.383, 7.842, 12.918], [4.187, 0.811, 5.824], [7.568, 8.087, 5.926], [6.368, 3.982, 8.002], [7.666, 4.291, 5.727], [3.531, 0.026, 11.407], [9.73, 7.758, 7.407], [1.931, 4.39, 15.881], [4.166, 2.169, 8.018], [9.181, 1.038, 12.708], [9.373, 4.705, 7.661], [8.246, 0.561, 13.844], [2.312, 0.845, 14.779], [1.438, 0.605, 13.419], [4.89, 8.663, 6.279], [0.168, 1.604, 13.26], [5.99, 9.233, 11.683], [6.159, 5.754, 9.936], [5.372, 8.102, 10.697], [8.526, 2.298, 11.882], [3.679, 10.112, 8.118], [10.27, 10.38, 7.134], [7.445, 0.095, 9.268], [9.988, 9.17, 8.148], [6.169, 7.696, 6.735], [6.127, 0.39, 8.299], [6.513, 7.296, 9.856], [7.904, 7.29, 12.388], [9.416, 6.224, 5.377], [9.2, 7.764, 5.872], [9.376, 3.688, 9.946], [2.5, 6.878, 9.602], [2.465, 0.914, 12.206], [0.637, 8.028, 11.144], [1.768, 8.283, 9.98], [8.571, 9.499, 8.825], [10.389, 3.931, 8.674], [4.732, 9.989, 12.378], [8.189, 1.52, 9.358], [6.534, 3.327, 10.429], [4.02, 4.507, 9.515], [6.865, 10.239, 10.752], [9.216, 4.729, 6.031], [3.746, 9.859, 6.498], [6.428, 7.874, 8.358], [5.076, 3.48, 5.869], [2.205, 9.547, 5.957], [0.645, 10.102, 5.801], [0.906, 2.618, 6.132], [0.977, 9.071, 8.768], [0.717, 1.18, 5.329], [2.531, 5.056, 11.616], [3.995, 2.358, 6.398], [5.842, 6.102, 6.436], [2.51, 2.918, 6.006], [4.596, 0.791, 8.78], [4.284, 0.982, 10.333], [0.59, 2.769, 7.752], [10.373, 3.712, 5.455], [2.81, 9.315, 10.655], [10.183, 8.895, 5.106], [6.846, 8.504, 12.842], [4.642, 1.857, 14.206], [7.888, 7.487, 10.713], [9.744, 4.68, 23.072], [5.009, 3.134, 18.663], [9.684, 4.789, 20.485], [4.455, 3.4, 21.487], [0.995, 0.545, 23.365], [6.244, 8.454, 24.462], [2.74, 3.207, 24.464], [6.244, 9.927, 23.072], [5.778, 1.215, 20.119], [9.578, 1.748, 20.688], [6.244, 1.955, 22.879], [0.536, 3.296, 21.003], [1.632, 8.411, 20.603], [4.492, 1.91, 24.837], [0.994, 1.915, 24.837], [5.361, 8.906, 20.392], [6.115, 3.225, 20.546], [9.744, 3.209, 24.464], [2.745, 9.93, 23.078], [9.955, 7.83, 20.665], [6.241, 3.206, 24.464], [5.468, 6.192, 17.073], [0.994, 7.163, 24.838], [9.747, 8.458, 24.466], [4.864, 8.473, 18.227], [2.744, 1.958, 22.879], [3.664, 7.008, 18.932], [4.494, 0.543, 23.364], [4.492, 5.792, 23.357], [6.994, 9.987, 19.876], [6.247, 7.204, 22.875], [4.552, 6.328, 21.358], [7.99, 1.911, 24.835], [1.479, 10.125, 19.496], [2.792, 4.756, 19.834], [2.58, 3.063, 20.941], [7.995, 7.16, 24.831], [0.993, 5.797, 23.361], [6.442, 7.017, 20.651], [0.99, 4.357, 24.89], [8.224, 3.3, 20.787], [2.781, 1.539, 19.708], [5.887, 10.319, 17.984], [4.492, 4.352, 24.885], [4.426, 1.166, 18.531], [0.806, 5.985, 21.275], [9.75, 1.96, 22.88], [2.745, 8.456, 24.464], [6.09, 5.166, 19.692], [0.838, 3.432, 16.707], [10.218, 9.136, 19.203], [8.097, 0.573, 21.3], [7.992, 4.353, 24.886], [8.147, 5.924, 21.29], [9.746, 9.93, 23.077], [6.798, 7.921, 18.713], [9.756, 6.403, 19.29], [6.243, 4.677, 23.072], [2.714, 6.701, 20.712], [0.443, 0.812, 18.053], [4.495, 7.158, 24.831], [2.743, 7.207, 22.877], [9.755, 7.209, 22.878], [0.745, 0.585, 21.14], [7.993, 5.792, 23.36], [8.038, 8.485, 20.871], [2.741, 4.68, 23.075], [7.994, 0.542, 23.364], [4.496, 9.6, 24.889], [7.993, 9.602, 24.89], [0.996, 9.606, 24.894], [4.345, 5.06, 18.397], [7.676, 5.797, 12.798], [8.611, 0.913, 18.9], [8.954, 7.35, 17.034], [4.86, 6.289, 14.606], [6.445, 10.3, 15.201], [3.294, 9.836, 18.518], [5.498, 7.031, 15.746], [9.133, 4.677, 16.577], [9.869, 3.557, 18.744], [9.235, 2.14, 16.8], [2.754, 3.274, 14.905], [1.205, 5.395, 14.924], [8.976, 10.154, 16.731], [0.075, 5.043, 12.789], [3.828, 1.6, 16.569], [4.674, 8.319, 16.168], [3.458, 1.892, 15.124], [9.473, 0.753, 17.603], [0.954, 9.546, 13.352], [6.918, 7.529, 15.501], [4.967, 4.546, 12.912], [9.87, 3.561, 17.207]]}, "structure_after_r2SCAN": {"cell_angstrom": [10.5, 10.5, 30.0], "elements": "Si Si Si O O Si O Si O O O O O Si O Si O Si O O O Si O O Si O O O O O Si Si Si O Si Si O Si O O O O Si O Si O O O O O Si Si O O O Si Si O O O Si O O Si O O O O O O O O O O Hf O Hf Hf Hf O O Hf O O O O O O Hf Hf O Hf Hf O O Hf Hf O O Hf Hf Hf O O O Hf O Hf O Hf Hf O O O O O Hf O O Hf O O O O O O O O O O Hf O O O O O Hf O O Hf O O O Hf O O Ba O Ba O P O O O O O O Ba O O P P O O Ba P", "tags": "0111111110000101010111011111001000110011111001111100000000010000100101112111222211211221122121221212212121112212111211221111212112112221212222211111111111111111111111", "positions_angstrom": [[6.223, 4.49, 6.475], [5.651, 4.334, 9.419], [8.1, 2.743, 10.388], [2.66, 4.867, 17.036], [9.524, 10.243, 11.764], [2.557, 5.256, 10.068], [1.192, 4.678, 9.313], [10.314, 8.919, 12.29], [9.341, 7.784, 12.934], [4.187, 0.811, 5.824], [7.568, 8.087, 5.926], [6.368, 3.982, 8.002], [7.666, 4.291, 5.727], [3.486, 0.036, 11.421], [9.73, 7.758, 7.407], [1.557, 4.436, 15.98], [4.166, 2.169, 8.018], [9.07, 1.017, 12.761], [9.373, 4.705, 7.661], [8.037, 0.621, 13.846], [2.212, 0.818, 14.81], [1.36, 0.573, 13.444], [4.89, 8.663, 6.279], [0.066, 1.545, 13.32], [5.967, 9.254, 11.696], [6.153, 5.762, 9.917], [5.364, 8.114, 10.702], [8.52, 2.297, 11.877], [3.679, 10.112, 8.118], [10.27, 10.38, 7.134], [7.442, 0.094, 9.273], [9.988, 9.17, 8.148], [6.169, 7.696, 6.735], [6.127, 0.39, 8.299], [6.5, 7.303, 9.863], [7.851, 7.289, 12.398], [9.416, 6.224, 5.377], [9.2, 7.764, 5.872], [9.37, 3.679, 9.936], [2.465, 6.876, 9.642], [2.392, 0.892, 12.224], [0.573, 8.06, 11.136], [1.736, 8.285, 10.007], [8.571, 9.499, 8.825], [10.389, 3.931, 8.674], [4.709, 10.022, 12.381], [8.194, 1.514, 9.355], [6.536, 3.326, 10.419], [4.012, 4.519, 9.524], [6.84, 10.247, 10.746], [9.216, 4.729, 6.031], [3.746, 9.859, 6.498], [6.428, 7.874, 8.358], [5.076, 3.48, 5.869], [2.205, 9.547, 5.957], [0.645, 10.102, 5.801], [0.906, 2.618, 6.132], [0.977, 9.071, 8.768], [0.717, 1.18, 5.329], [2.492, 5.025, 11.634], [3.995, 2.358, 6.398], [5.842, 6.102, 6.436], [2.51, 2.918, 6.006], [4.596, 0.791, 8.78], [4.231, 0.98, 10.324], [0.59, 2.769, 7.752], [10.373, 3.712, 5.455], [2.789, 9.303, 10.68], [10.183, 8.895, 5.106], [6.821, 8.516, 12.845], [4.416, 2.07, 14.355], [7.874, 7.481, 10.721], [9.304, 4.851, 23.205], [4.594, 3.274, 18.812], [9.244, 4.948, 20.615], [4.017, 3.566, 21.629], [0.555, 0.716, 23.498], [5.804, 8.624, 24.595], [2.3, 3.378, 24.598], [5.804, 10.098, 23.206], [5.336, 1.355, 20.279], [9.151, 1.895, 20.845], [5.804, 2.126, 23.013], [0.103, 3.456, 21.12], [1.242, 8.569, 20.7], [4.052, 2.081, 24.97], [0.554, 2.086, 24.97], [4.942, 9.058, 20.499], [5.679, 3.372, 20.699], [9.304, 3.38, 24.598], [2.305, 10.101, 23.212], [9.537, 7.994, 20.809], [5.801, 3.376, 24.597], [5.065, 6.276, 17.118], [0.554, 7.334, 24.971], [9.307, 8.628, 24.599], [4.447, 8.629, 18.329], [2.304, 2.128, 23.012], [3.282, 7.144, 19.044], [4.054, 0.714, 23.497], [4.052, 5.962, 23.491], [6.567, 10.153, 20.022], [5.807, 7.374, 23.008], [4.116, 6.489, 21.487], [7.55, 2.081, 24.969], [1.075, 10.288, 19.634], [2.38, 4.909, 19.947], [2.148, 3.222, 21.071], [7.555, 7.331, 24.964], [0.553, 5.967, 23.495], [6.005, 7.16, 20.768], [0.55, 4.528, 25.024], [7.798, 3.449, 20.899], [2.369, 1.688, 19.852], [5.496, 10.466, 18.118], [4.052, 4.522, 25.019], [4.024, 1.311, 18.676], [0.372, 6.154, 21.399], [9.31, 2.13, 23.014], [2.305, 8.626, 24.597], [5.649, 5.306, 19.831], [0.42, 3.56, 16.83], [9.801, 9.3, 19.342], [7.664, 0.732, 21.436], [7.552, 4.524, 25.02], [7.708, 6.082, 21.421], [9.306, 10.101, 23.211], [6.341, 8.004, 18.823], [9.319, 6.575, 19.437], [5.803, 4.848, 23.205], [2.294, 6.846, 20.825], [0.036, 0.971, 18.178], [4.055, 7.329, 24.964], [2.303, 7.378, 23.011], [9.315, 7.38, 23.012], [0.321, 0.737, 21.274], [7.553, 5.963, 23.493], [7.612, 8.638, 20.97], [2.301, 4.85, 23.209], [7.554, 0.712, 23.498], [4.056, 9.771, 25.022], [7.553, 9.773, 25.023], [0.556, 9.776, 25.028], [3.944, 5.198, 18.509], [7.558, 5.806, 12.809], [8.196, 1.068, 19.03], [8.557, 7.49, 17.218], [4.541, 6.462, 14.645], [6.234, 10.422, 15.337], [2.885, 9.991, 18.636], [5.134, 7.168, 15.835], [8.713, 4.805, 16.613], [9.43, 3.775, 18.834], [8.81, 2.288, 16.934], [2.333, 3.275, 15.014], [0.881, 5.436, 14.98], [8.576, 10.311, 16.862], [-0.036, 4.973, 12.802], [3.524, 1.727, 16.684], [4.318, 8.458, 16.261], [3.197, 1.994, 15.231], [9.066, 0.911, 17.745], [0.893, 9.511, 13.374], [6.557, 7.676, 15.614], [4.882, 4.652, 13.052], [9.446, 3.722, 17.304]]}, "run_times": ["melt and quench of 2 cells with the learned potential PET-MAD, 64 runs (166 atoms): 2,567 to 7,205 s each on 4 vCPUs (AMD EPYC, Intel Xeon).", "r²SCAN relaxation, 128 runs (166 atoms): 124 to 1,775 s each on 16 vCPUs (AMD EPYC, Intel Xeon).", "HSE06 single point, 4 runs (166 atoms): 391 to 830 s each on 16 vCPUs (AMD EPYC)."]}